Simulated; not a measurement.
{"formula": "Li6Zn3(BO3)4", "space_group": "P-1", "property": "relaxed structure and formation energy", "method": {"name": "r²SCAN", "program": "dft", "known_error": "On oxides and halides in our tests, it missed measured formation enthalpies by 0.07 eV per atom and volumes by 1% on average. Its competing phases and elements may have used any of our builds. Put on one zero, their energies agreed within 0.13 meV per atom in nine of ten, but about one magnetic run in fifty ended in another state."}, "notes": ["A learned potential took the relaxation's first steps, and DFT finished it. No distortion of lower symmetry was looked for, except any that an order of spins or orbitals brings, so the crystal may be unstable against one.", "The hull is built from a list of measured and predicted phases of these elements, in the same method. Most of those were relaxed by a learned potential and then loosely by DFT, which in a few left the potential's cell as it was.", "A label such as Li1 counts that element's sites, in the structure's order.", "The formation energy is relative to bcc Li, hcp Zn, α-rhombohedral B and O₂ molecules.", "Our list of phases has no other structure of this formula, so none was compared.", "The gap in r²SCAN is typically 20 to 30% too narrow, by our tests."], "structure": {"cell": {"a": 4.943, "b": 9.447, "c": 11.918, "alpha": 105.54, "beta": 101.79, "gamma": 104.2}, "sites": [["Li", "2i", 0.1135, 0.1501, 0.413], ["Li", "2i", 0.2087, 0.6268, 0.1775], ["Li", "2i", 0.2317, 0.9193, 0.2211], ["Li", "2i", 0.2612, 0.0968, 0.0648], ["Li", "2i", 0.2872, 0.3852, 0.5443], ["Li", "2i", 0.3742, 0.5342, 0.8166], ["Zn", "2i", 0.1579, 0.7326, 0.946], ["Zn", "2i", 0.2538, 0.1793, 0.6894], ["Zn", "2i", 0.3563, 0.7229, 0.6529], ["B", "2i", 0.1867, 0.4095, 0.3016], ["B", "2i", 0.2242, 0.9471, 0.8154], ["B", "2i", 0.2834, 0.7907, 0.4291], ["B", "2i", 0.2888, 0.3067, 0.9351], ["O", "2i", 0.0056, 0.7175, 0.0794], ["O", "2i", 0.0105, 0.7928, 0.4406], ["O", "2i", 0.0218, 0.444, 0.2108], ["O", "2i", 0.0666, 0.3461, 0.3785], ["O", "2i", 0.0726, 0.0065, 0.7384], ["O", "2i", 0.121, 0.9185, 0.9087], ["O", "2i", 0.3629, 0.8161, 0.3305], ["O", "2i", 0.4089, 0.3507, 0.8501], ["O", "2i", 0.4493, 0.2825, 0.0329], ["O", "2i", 0.4725, 0.7591, 0.514], ["O", "2i", 0.4746, 0.9162, 0.7972], ["O", "2i", 0.4839, 0.4391, 0.317]], "relaxed_in": "r²SCAN", "before_relaxation": {"source": "a measured one from the Crystallography Open Database", "space_group": "P-1", "cell": {"a": 4.952, "b": 9.48, "c": 11.95, "alpha": 105.36, "beta": 101.86, "gamma": 104.25}, "sites": [["Li", "2i", 0.12, 0.1473, 0.4171], ["Li", "2i", 0.208, 0.6302, 0.1762], ["Li", "2i", 0.236, 0.9233, 0.2228], ["Li", "2i", 0.263, 0.0958, 0.065], ["Li", "2i", 0.287, 0.3876, 0.5435], ["Li", "2i", 0.374, 0.533, 0.8144], ["Zn", "2i", 0.1555, 0.7318, 0.9454], ["Zn", "2i", 0.255, 0.1787, 0.6904], ["Zn", "2i", 0.357, 0.7231, 0.6527], ["B", "2i", 0.1879, 0.412, 0.3031], ["B", "2i", 0.2216, 0.9448, 0.8145], ["B", "2i", 0.2839, 0.7942, 0.4302], ["B", "2i", 0.2896, 0.305, 0.9333], ["O", "2i", 0.0003, 0.7164, 0.0772], ["O", "2i", 0.0118, 0.796, 0.4398], ["O", "2i", 0.0237, 0.4445, 0.2105], ["O", "2i", 0.0657, 0.3522, 0.3807], ["O", "2i", 0.0694, 0.0041, 0.7375], ["O", "2i", 0.1182, 0.9175, 0.908], ["O", "2i", 0.3656, 0.8181, 0.3323], ["O", "2i", 0.4084, 0.35, 0.8499], ["O", "2i", 0.4505, 0.2821, 0.0317], ["O", "2i", 0.4701, 0.7637, 0.5155], ["O", "2i", 0.4703, 0.9151, 0.7968], ["O", "2i", 0.4811, 0.4385, 0.3179]]}}, "values": {"formation_energy_eV_per_atom": -2.31, "energy_above_hull_meV_per_atom": 0, "cohesive_energy_eV_per_atom": 5.22, "band_gap_eV": 4.3, "gap_is_direct": false, "least_direct_gap_eV": 4.59, "density_g_per_cm3": 3.16, "volume_Å3_per_atom": 9.95, "magnetic_order": "none", "dimensions_of_bonding": 3, "is_polar": false, "nearest_neighbours_Å": {"B–O": 1.37, "Li–O": 1.88, "Zn–O": 1.92}, "neighbours": {"Li1, Li2, Li3, Li4 and Li6": "4 O at 1.88 to 2.06 Å [LiO₄, with angles of 91 to 132°]", "Li5": "4 O at 1.90 to 2.09 Å [LiO₄, with angles of 91 to 137°]", "Zn1, Zn2 and Zn3": "4 O at 1.92 to 2.00 Å [ZnO₄ tetrahedron, angles 95 to 117°]", "B1, B2, B3 and B4": "3 O at 1.37 to 1.39 Å", "O1, O2, O3, O4, O5, O6, O7, O8, O9, O10, O11 and O12": "1 B at 1.37 to 1.39 Å, 2 Li at 1.88 to 2.09 Å and 1 Zn at 1.92 to 2.00 Å"}, "shortest_distances_of_other_pairs_Å": {"Li–Li": 2.18, "Li–Zn": 2.67, "Zn–Zn": 3.8}, "lowest_mixture_of_other_formulas": [{"formula": "LiZnBO3", "space_group": "P-1", "share_of_atoms": 0.72, "formation_energy_eV_per_atom": -2.254, "structure_is_from": "OQMD"}, {"formula": "Li3BO3", "space_group": "P2_1/c", "share_of_atoms": 0.28, "formation_energy_eV_per_atom": -2.42, "structure_is_from": "the Materials Project"}], "energy_above_that_mixture_meV_per_atom": -9}, "measured": ["Measured at an unlisted temperature: a = 4.952 Å, b = 9.480 Å, c = 11.950 Å, α = 105.36°, β = 101.86° and γ = 104.25° (Chen et al., Inorganic Chemistry Frontiers, 2017; COD 4349705). The relaxed volume is 0.8% smaller. In the measured cell, the relaxed fractional coordinates put every atom within 0.07 Å of its measured place.", "Measured: volume 10.04 Å³/atom (296 K, diffraction)."], "notes_on_the_results": {"notes": ["Through its 4 O, each Li shares a face with 0 to 1 Li, edges with 0 to 1 Li and 0 to 1 Zn, and corners with 1 to 4 Li (Li–O–Li 94 to 112°), 2 to 4 Zn and 4 B. Through their 4 O, Zn1 and Zn2 each share an edge with 1 Li, and corners with 6 Li and 4 B. Through its 4 O, Zn3 shares corners with 8 Li and 4 B. Through its 3 O, each B shares corners with 6 Li and 3 Zn.", "The relaxed crystal is itself among the listed phases, and the Materials Project or the COD lists a sample in its space group.", "No moments survive from a start with parallel spins.", "The band gap is indirect, from the zone-boundary point k = (0.5, 0, 0) to Γ. The least direct gap lies at Γ. Here k is in the reciprocal axes of the conventional cell."]}, "run_times": {"relaxation_and_ground_state": ["The learned potential PET-MAD, first guess at the structure, which DFT may not use (50 atoms): 19 s on 4 vCPUs (AMD EPYC).", "r²SCAN single point, 2 runs (50 atoms): 16 s (24 k-points, spin-polarised) and 26 s (96 k-points) on 16 vCPUs (AMD EPYC).", "r²SCAN relaxation (50 atoms, 24 k-points, 5 steps): 18 s on 16 vCPUs (AMD EPYC).", "r²SCAN single point with band energies, 2 runs (50 atoms, 24 k-points): 26 s (bands at 37 k-points) and 31 s (bands at 113 k-points) on 16 vCPUs.", "Together these used 32 vCPU-minutes."]}}